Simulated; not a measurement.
{"formula": "La3TiSb5", "space_group": "P6_3/mcm", "property": "orbital make-up of the electronic states", "method": {"name": "r²SCAN+rVV10, with Löwdin's projections of the states", "program": "our DFT code", "known_error": "In our tests on 61 crystals, our DFT code and VASP agreed within 0.05 eV on a centre and 1 point on a share nine times in ten, but another choice of orbitals often changes a share by 10 to 60% of itself, and typically moves a centre by 0.1 eV, or by 0.3 for an early metal's d and 0.7 for a metal's p."}, "notes": ["Our DFT code projects the states on free atoms' orbitals, made orthogonal by Löwdin's method, and our own script averages over energy, so counts and shares are approximate.", "A shell's centre is the mean energy of the middle 80% of its filled states, over all its element's atoms, and its marks are the means around their 10% and 90% points. Its count includes its share of the bonds, so a formally empty shell has one too.", "Energies are from the Fermi level, and states are counted down to −12 eV, or −17 for La 5d, Ti 3d, Sb 5s and Sb 5p. A shell may have gaps between its marks, so its centre is a mean and needn't be a level. Weight in a distant band can pull a mark far out, and the centre too.", "Densities of states are of both spins, and are converged to about 5%, except beside narrow peaks and in dips. Those at the Fermi level are averaged over about 0.1 eV, so beside a steep edge they take in its tail.", "The rest of the states lies in shells that aren't named, such as most elements' outer s, or in no orbital, as between the atoms. Most metals' empty p shells aren't projected on, so their neighbours' counts and shares take in part of that weight.", "The d shell of La is wide enough to take in part of the neighbours' states, so its weight in the filled states and at the Fermi level can be too high.", "The f shell of La is empty in the free atom, so its count is mixed in from other states, and its weight in the filled states and at the Fermi level depends much on the projection.", "These states are calculated without spin–orbit coupling, which would split Sb 5p."], "values": {"filled_shells": {"La 5d": {"electrons_per_atom": 2.2, "centre_eV": null, "lower_mark_eV": null, "upper_mark_eV": -1.0}, "La 4f": {"electrons_per_atom": 0.2, "centre_eV": -1.48, "lower_mark_eV": -4.3, "upper_mark_eV": -0.3}, "Ti 3d": {"electrons_per_atom": 2.9, "centre_eV": -1.93, "lower_mark_eV": -4.7, "upper_mark_eV": -0.5}, "Sb 5s": {"electrons_per_atom": 1.6, "centre_eV": -9.24, "lower_mark_eV": -10.2, "upper_mark_eV": -6.6}, "Sb 5p": {"electrons_per_atom": 3.5, "centre_eV": -2.49, "lower_mark_eV": -4.2, "upper_mark_eV": -0.9}}, "states_at_the_fermi_level_per_eV_per_atom": 0.31, "mean_states_per_eV_per_atom_in_ranges_from_the_fermi_level": {"−1.5 to 0 eV": 0.57, "−0.3 to 0 eV": 0.3, "0 to 0.3 eV": 0.34, "0 to 1.5 eV": 0.72}, "shares_at_the_fermi_level_percent": {"Sb 5p": 49, "La 5d": 20, "Ti 3d": 19, "La 4f": 7, "Sb 5s": 1, "the rest": 4}, "states_at_the_fermi_level_per_eV_per_atom_of_its_element": {"La 5d": 0.18, "La 4f": 0.068, "Ti 3d": 0.52, "Sb 5s": 0.007, "Sb 5p": 0.28}}, "structure": {"cell": {"a": 9.566, "c": 6.278}, "sites": [["La", "6g", 0.3819, 0, 0.25], ["Ti", "2b", 0, 0, 0], ["Sb", "4d", "1/3", "2/3", 0], ["Sb", "6g", 0.7518, 0, 0.25]], "relaxed_in": "r²SCAN+rVV10", "starting_structure": "a calculated one from the Materials Project"}, "ground_state": {"method": "r²SCAN+rVV10", "program": "our DFT code", "energy_above_hull_meV_per_atom": 0, "magnetic_order": "none"}, "notes_on_the_results": {"notes": ["Part of La 5d lies far down, among the s bands, which pull its lower mark down to −8.5 eV, and can pull its centre too, which comes out at −2.92 eV, so neither is given as a value.", "Within 1.5 eV of the Fermi level the density of states, per eV and atom and averaged over about 0.1 eV, is highest (1.39) at the upper end of that range. Within 1.5 eV of the Fermi level it is lowest (0.23) at +0.35 eV."]}, "run_times": {"this_property": ["Our DFT code, r²SCAN+rVV10 single point with density of states (18 atoms, 150 k-points, 704-point k-mesh for the density of states): 45 s on 16 vCPUs (AMD EPYC)."]}}